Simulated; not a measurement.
{"material": "LaSn₃ on AlGaSb₂(001)", "family": "metallic compounds on III–V and II–VI semiconductors", "design": {"semiconductor": "AlGaSb2", "face": "(001)", "contact": "LaSn3"}, "name": "LaSn₃ on AlGaSb₂(001)", "semiconductor": "AlGaSb2", "semiconductor_face": "(001)", "contact": "LaSn3", "contact_structure": "relaxed from COD 5910073", "contact_space_group": "Pm-3m", "spin": "none, so any magnetic order is left out", "terminating_element": null, "segregated_element": null, "method": "Periodic cells of alternating semiconductor and contact, each with two interfaces and its own orientation of the contact, which takes the strain. The learned potential PET-MAD chose each cell's endings and arrangement. Our DFT code then relaxed all but the semiconductor's middle in r²SCAN (PAW, 480 eV). A barrier joins r²SCAN's Fermi level to the bulk's HSE06 band edges through the electrostatic potential in that middle, with spin–orbit coupling in the valence edge. It and the interface energy are means of the cell's two interfaces. The interface energy is against the bulk semiconductor and the strained contact, whose strain energy is the learned potential's, at the chemical potentials given, which are in the middle of any range that is left free, and against the pure element for any added atoms. That with no reservoir has each cell at the potentials that favour it least, of those that the two crystals allow with the difference between the two mixed elements held as given. A relaxation has settled once its forces are under 0.12 eV/Å and the next step promises under 0.03 eV, or once they are under 0.35 eV/Å and two steps have gained under 0.03 eV.", "check_against_measurements": {"summary": "This method failed its comparison with measurements on such contacts. Against 47 published barriers of cleanly laid contacts on III–V crystals, nearly all pure metals and two on an antimony-covered face, it was 0.30 eV off (root mean square), and 0.19 eV too low on average. The difference between two contacts on one crystal was 0.22 eV off, which is worse than the 0.17 eV of predicting none, though the difference between two semiconductors under one metal did beat that. These compounds, the ordered alloys and interface energies are unchecked. So these values are this method's, and aren't known to be a real contact's.", "properties": {}}, "notes": ["with one cell, the barrier is that of the arrangement found, and another search could give a different one", "every interface is clean and at 0 K; the search lets the outer 3 to 4 Å of each crystal mix, which for a reactive metal can take up most or all of the contact, as that may be only 11 Å thick", "the search is short and can miss the lowest arrangement, and the barriers have no image lowering or band bending", "the k-mesh is shifted to leave out the zone's centre, so states at a band's very edge aren't sampled; a negative barrier means that the Fermi level lies in the band, and its size is rough", "VASP supplied the band edges' small steps from the k-mesh to the true extrema, and the spin–orbit shift", "the two mixed elements' chemical potentials differ as the energies of formation of AlSb and GaSb do, or as nearly as the contact allows", "AlGaSb₂ is an ordered crystal, which stands for the alloy with equal parts", "a parent compound's calculated gap is 0.2 to 0.4 eV too narrow, so this crystal's is probably narrower than the real alloy's"], "caution": "Some of these results are doubtful; see the notes after them.", "electron_barrier_eV": 0.25, "hole_barrier_eV": 0.6, "hse06_band_gap_eV": 0.85, "interface_energy_J_per_m2": 0.21, "interface_energy_with_no_reservoir_J_per_m2": 0.94, "values_are": "means over the cells", "cells_without_a_result": 0, "barrier_standard_error_eV": 0.14, "barrier_standard_error_is": "from the 0.14 eV by which such a contact's cells usually scatter", "chemical_potentials_against_the_elements_eV": {"Al": -0.3, "Ga": -0.23, "Sb": -0.23, "La": -1.31, "Sn": -0.44}, "cells": [{"contact_face": "(100)", "contact_strains_percent": [1.5, 1.5], "area_angstrom2": 95.0, "formula": "Al20Ga20La19Sb45Sn40", "electron_barrier_eV": 0.25, "hole_barrier_eV": 0.6, "interface_energy_J_per_m2": 0.21, "rough_electron_barriers_at_the_semiconductors_upper_and_lower_faces_from_the_field_in_its_middle_eV": [0.37, 0.13], "k_mesh": [4, 4, 1], "largest_force_eV_per_angstrom": 0.051, "relaxation_settled": true, "thickest_mixed_layer_angstrom": 0.0, "contact_atoms": 59, "contact_atoms_over_3.6_angstrom_from_the_semiconductors": 43, "structure_from_the_learned_potential": {"lattice_angstrom": [[4.358, 8.716, 0.0], [-8.716, 4.358, 0.0], [0.546, -4.215, 44.438]], "species": ["Sn", "Sn", "Sn", "Sn", "Sn", "Sn", "Sn", "Sn", "Sn", "Sn", "La", "La", "La", "Sn", "Sn", "La", "La", "La", "Sb", "Sb", "Sb", "Sb", "Sb", "Al", "Al", "Al", "Al", "Al", "Sb", "Sb", "Sb", "Sb", "Sb", "Ga", "Ga", "Ga", "Ga", "Ga", "Sb", "Sb", "Sb", "Sb", "Sb", "Al", "Al", "Al", "Al", "Al", "Sb", "Sb", "Sb", "Sb", "Sb", "Ga", "Ga", "Ga", "Ga", "Ga", "Sb", "Sb", "Sb", "Sb", "Sb", "Al", "Al", "Al", "Al", "Al", "Sb", "Sb", "Sb", "Sb", "Sb", "Ga", "Ga", "Ga", "Ga", "Ga", "Sb", "Sb", "Sb", "Sb", "Sb", "Al", "Al", "Al", "Al", "Al", "Sb", "Sb", "Sb", "Sb", "Sb", "Ga", "Ga", "Ga", "Ga", "Ga", "Sb", "Sb", "Sb", "Sb", "Sb", "La", "La", "Sn", "La", "La", "Sn", "Sn", "La", "Sn", "Sn", "Sn", "Sn", "Sn", "Sn", "Sn", "Sn", "Sn", "La", "La", "La", "La", "Sn", "Sn", "Sn", "Sn", "Sn", "Sn", "Sn", "Sn", "Sn", "Sn", "Sn", "Sn", "La", "La", "La", "La", "Sn", "Sn", "Sn", "Sn"], "cartesian_positions_angstrom": [[3.025, 6.23, -17.842], [-4.709, 7.256, -17.846], [-0.36, 5.164, -17.761], [0.721, 1.828, -17.701], [1.727, 9.493, -17.627], [-3.647, 3.939, -17.617], [-1.551, 8.604, -17.505], [-2.354, 11.72, -17.363], [0.631, 7.328, -15.762], [-1.389, 2.934, -15.655], [1.96, 4.131, -15.644], [-2.66, 6.221, -15.47], [3.904, 8.303, -15.365], [-3.561, 9.549, -15.249], [-5.882, 5.245, -15.21], [-0.224, 10.725, -14.486], [0.051, 2.313, -12.827], [0.103, 6.472, -12.754], [-2.258, 8.68, -12.563], [-6.647, 4.173, -12.511], [-2.465, 4.401, -12.415], [2.118, 8.854, -12.392], [-6.202, 8.711, -12.309], [-2.211, 10.773, -10.893], [-6.309, 6.409, -10.817], [-2.364, 6.571, -10.783], [2.376, 6.6, -10.709], [-2.321, 2.27, -10.713], [0.046, 2.196, -9.33], [-0.008, 6.536, -9.311], [-0.105, 10.871, -9.219], [-4.244, 10.927, -9.171], [-4.35, 6.532, -9.084], [-4.363, 4.301, -7.65], [-4.368, 8.759, -7.643], [0.005, 0.062, -7.697], [0.007, 4.359, -7.736], [-0.002, 8.686, -7.703], [-6.537, 4.358, -6.152], [2.179, 4.358, -6.152], [2.179, 8.716, -6.152], [-2.179, 4.358, -6.152], [-2.179, 8.716, -6.152], [-2.179, 10.896, -4.608], [-6.537, 6.537, -4.608], [2.179, 6.537, -4.608], [-2.179, 2.179, -4.608], [-2.179, 6.537, -4.608], [-4.358, 2.179, -3.064], [-4.358, 6.537, -3.064], [-4.358, 10.896, -3.064], [0.0, 2.179, -3.064], [0.0, 6.537, -3.064], [-4.358, 4.358, -1.532], [-4.358, 8.716, -1.532], [0.0, 0.0, -1.532], [0.0, 4.358, -1.532], [0.0, 8.716, -1.532], [-6.537, 4.358, 0.0], [2.179, 4.358, 0.0], [2.179, 8.716, 0.0], [-2.179, 4.358, 0.0], [-2.179, 8.716, 0.0], [-2.179, 10.896, 1.544], [-6.537, 6.537, 1.544], [2.179, 6.537, 1.544], [-2.179, 2.179, 1.544], [-2.179, 6.537, 1.544], [-4.358, 2.179, 3.088], [-4.358, 6.537, 3.088], [-4.358, 10.896, 3.088], [0.0, 2.179, 3.088], [0.0, 6.537, 3.088], [-4.358, 4.358, 4.62], [-4.358, 8.716, 4.62], [0.0, 0.0, 4.62], [0.0, 4.358, 4.62], [0.0, 8.716, 4.62], [-6.537, 4.358, 6.152], [2.179, 4.358, 6.152], [2.179, 8.716, 6.152], [-2.179, 4.358, 6.152], [-2.179, 8.716, 6.152], [-2.199, 10.9, 7.705], [-6.608, 6.529, 7.689], [2.244, 6.528, 7.689], [-2.201, 2.188, 7.704], [-2.174, 6.542, 7.653], [0.02, 6.397, 9.146], [-4.372, 6.649, 9.148], [-0.048, 2.115, 9.273], [-4.381, 2.223, 9.275], [-4.336, 10.891, 9.314], [0.022, 8.498, 10.675], [-4.293, 4.657, 10.799], [0.086, 4.282, 10.805], [-4.311, 8.698, 10.85], [4.277, 8.686, 10.875], [-6.59, 4.747, 12.305], [-2.129, 8.304, 12.344], [2.204, 4.72, 12.418], [2.09, 8.571, 12.481], [-2.031, 4.244, 12.459], [-0.241, 10.923, 12.562], [0.034, 6.422, 14.323], [1.435, 2.747, 14.395], [-4.12, 8.568, 14.978], [-1.807, 1.959, 15.09], [-3.215, 5.239, 15.06], [3.485, 7.398, 15.104], [-6.395, 4.124, 15.422], [-0.778, 9.656, 15.482], [2.175, 5.227, 17.034], [-0.849, 4.336, 17.129], [-1.938, 7.438, 17.294], [1.414, 8.395, 17.258], [-5.332, 6.491, 17.365], [-4.018, 3.133, 17.432], [-3.195, 10.661, 17.51], [0.182, 0.958, 17.527], [0.267, 6.354, 19.61], [-4.279, 8.531, 19.722], [-2.0, 2.033, 19.741], [-6.253, 4.188, 19.737], [-0.922, 9.61, 19.719], [3.53, 7.492, 19.779], [-3.042, 5.32, 19.735], [1.251, 3.059, 19.76], [1.245, 8.555, 22.061], [-3.024, 10.697, 22.009], [-0.864, 4.213, 22.04], [-5.296, 6.387, 22.086], [-1.974, 7.439, 21.983], [2.369, 5.31, 22.119], [-4.136, 3.131, 22.086], [0.2, 0.888, 22.026], [0.114, 6.369, 24.481], [-4.055, 8.56, 24.407], [-1.921, 2.023, 24.384], [-6.409, 4.162, 24.357], [-0.834, 9.68, 24.341], [3.437, 7.438, 24.341], [-3.126, 5.257, 24.324], [1.344, 3.111, 24.354]]}, "structure_relaxed_in_r2scan": {"lattice_angstrom": [[4.358, 8.716, 0.0], [-8.716, 4.358, 0.0], [0.573, -4.226, 44.533]], "species": ["Sn", "Sn", "Sn", "Sn", "Sn", "Sn", "Sn", "Sn", "Sn", "Sn", "La", "La", "La", "Sn", "Sn", "La", "La", "La", "Sb", "Sb", "Sb", "Sb", "Sb", "Al", "Al", "Al", "Al", "Al", "Sb", "Sb", "Sb", "Sb", "Sb", "Ga", "Ga", "Ga", "Ga", "Ga", "Sb", "Sb", "Sb", "Sb", "Sb", "Al", "Al", "Al", "Al", "Al", "Sb", "Sb", "Sb", "Sb", "Sb", "Ga", "Ga", "Ga", "Ga", "Ga", "Sb", "Sb", "Sb", "Sb", "Sb", "Al", "Al", "Al", "Al", "Al", "Sb", "Sb", "Sb", "Sb", "Sb", "Ga", "Ga", "Ga", "Ga", "Ga", "Sb", "Sb", "Sb", "Sb", "Sb", "Al", "Al", "Al", "Al", "Al", "Sb", "Sb", "Sb", "Sb", "Sb", "Ga", "Ga", "Ga", "Ga", "Ga", "Sb", "Sb", "Sb", "Sb", "Sb", "La", "La", "Sn", "La", "La", "Sn", "Sn", "La", "Sn", "Sn", "Sn", "Sn", "Sn", "Sn", "Sn", "Sn", "Sn", "La", "La", "La", "La", "Sn", "Sn", "Sn", "Sn", "Sn", "Sn", "Sn", "Sn", "Sn", "Sn", "Sn", "Sn", "La", "La", "La", "La", "Sn", "Sn", "Sn", "Sn"], "cartesian_positions_angstrom": [[3.02, 6.235, -17.77], [-4.714, 7.309, -17.782], [-0.386, 5.15, -17.767], [0.724, 1.843, -17.724], [1.684, 9.541, -17.629], [-3.674, 3.916, -17.602], [-1.536, 8.621, -17.536], [-2.349, 11.717, -17.404], [0.637, 7.353, -15.804], [-1.432, 2.945, -15.679], [1.924, 4.126, -15.623], [-2.661, 6.224, -15.452], [3.923, 8.331, -15.355], [-3.561, 9.551, -15.276], [-5.894, 5.218, -15.167], [-0.204, 10.703, -14.381], [0.044, 2.331, -12.884], [0.098, 6.471, -12.811], [-2.219, 8.659, -12.518], [-6.714, 4.192, -12.464], [-2.497, 4.41, -12.405], [2.127, 8.845, -12.414], [-6.21, 8.712, -12.33], [-2.214, 10.769, -10.878], [-6.332, 6.449, -10.797], [-2.317, 6.551, -10.74], [2.357, 6.588, -10.719], [-2.32, 2.254, -10.727], [0.032, 2.198, -9.318], [0.017, 6.54, -9.278], [-0.095, 10.874, -9.214], [-4.265, 10.913, -9.168], [-4.347, 6.528, -9.089], [-4.362, 4.306, -7.649], [-4.368, 8.748, -7.641], [0.006, 0.052, -7.7], [0.012, 4.358, -7.729], [-0.002, 8.695, -7.696], [-6.537, 4.358, -6.152], [2.179, 4.358, -6.152], [2.179, 8.716, -6.152], [-2.179, 4.358, -6.152], [-2.179, 8.716, -6.152], [-2.179, 10.896, -4.608], [-6.537, 6.537, -4.608], [2.179, 6.537, -4.608], [-2.179, 2.179, -4.608], [-2.179, 6.537, -4.608], [-4.358, 2.179, -3.064], [-4.358, 6.537, -3.064], [-4.358, 10.896, -3.064], [0.0, 2.179, -3.064], [0.0, 6.537, -3.064], [-4.358, 4.358, -1.532], [-4.358, 8.716, -1.532], [0.0, 0.0, -1.532], [0.0, 4.358, -1.532], [0.0, 8.716, -1.532], [-6.537, 4.358, 0.0], [2.179, 4.358, 0.0], [2.179, 8.716, 0.0], [-2.179, 4.358, 0.0], [-2.179, 8.716, 0.0], [-2.179, 10.896, 1.544], [-6.537, 6.537, 1.544], [2.179, 6.537, 1.544], [-2.179, 2.179, 1.544], [-2.179, 6.537, 1.544], [-4.358, 2.179, 3.088], [-4.358, 6.537, 3.088], [-4.358, 10.896, 3.088], [0.0, 2.179, 3.088], [0.0, 6.537, 3.088], [-4.358, 4.358, 4.62], [-4.358, 8.716, 4.62], [0.0, 0.0, 4.62], [0.0, 4.358, 4.62], [0.0, 8.716, 4.62], [-6.537, 4.358, 6.152], [2.179, 4.358, 6.152], [2.179, 8.716, 6.152], [-2.179, 4.358, 6.152], [-2.179, 8.716, 6.152], [-2.199, 10.903, 7.72], [-6.594, 6.526, 7.695], [2.245, 6.526, 7.704], [-2.185, 2.186, 7.713], [-2.169, 6.544, 7.664], [0.023, 6.391, 9.164], [-4.364, 6.663, 9.156], [-0.034, 2.106, 9.275], [-4.372, 2.232, 9.263], [-4.336, 10.9, 9.332], [0.034, 8.506, 10.673], [-4.281, 4.656, 10.79], [0.091, 4.271, 10.823], [-4.301, 8.704, 10.875], [4.296, 8.698, 10.921], [-6.563, 4.814, 12.305], [-2.117, 8.243, 12.35], [2.203, 4.733, 12.413], [2.075, 8.617, 12.48], [-2.039, 4.189, 12.458], [-0.317, 10.918, 12.563], [0.118, 6.428, 14.319], [1.377, 2.98, 14.629], [-4.131, 8.564, 14.987], [-1.851, 2.002, 15.074], [-3.122, 5.277, 15.123], [3.493, 7.43, 15.196], [-6.366, 4.245, 15.408], [-0.827, 9.712, 15.551], [2.222, 5.196, 17.14], [-0.897, 4.374, 17.202], [-1.917, 7.448, 17.32], [1.412, 8.401, 17.293], [-5.254, 6.481, 17.464], [-4.058, 3.163, 17.466], [-3.208, 10.734, 17.475], [0.144, 0.929, 17.481], [0.248, 6.349, 19.673], [-4.181, 8.579, 19.73], [-1.962, 2.061, 19.745], [-6.321, 4.225, 19.78], [-0.887, 9.636, 19.799], [3.481, 7.473, 19.828], [-3.05, 5.338, 19.758], [1.297, 3.105, 19.782], [1.288, 8.536, 22.085], [-3.06, 10.726, 22.096], [-0.902, 4.216, 22.133], [-5.202, 6.385, 22.136], [-1.953, 7.491, 22.046], [2.359, 5.248, 22.142], [-4.179, 3.046, 22.12], [0.202, 0.936, 22.122], [0.158, 6.402, 24.495], [-4.102, 8.555, 24.507], [-1.986, 1.987, 24.504], [-6.341, 4.195, 24.456], [-0.87, 9.663, 24.421], [3.467, 7.456, 24.423], [-3.075, 5.286, 24.396], [1.291, 3.106, 24.388]]}}], "notes_on_the_results": {"notes": ["in cell 1 the two interfaces together are rich in the semiconductor's anions, as the search could choose among a face's endings and add atoms; a real contact with fewer to draw on could have another barrier", "at electron barriers under 0.15 eV the Fermi level is inside r²SCAN's own conduction band, whose electrons may hold the barrier up", "the search could add or remove atoms at the chemical potentials given, as if from a reservoir, and the interface energy includes what that gained; had the two crystals been their only source, with pure elements left over or the alloy's proportions shifted, the same cells would give 0.94 J/m², or less if those elements reacted in turn", "along (001) this ordered alloy is a stack of pure planes, and the search tried only three of each face's four endings, so which parent compound's layer meets the contact, and a surplus of up to a plane, may come from that limit or from only a slight preference"]}, "run_times": ["structure search with the learned potential PET-MAD (144 atoms): 769 s on 16 vCPUs (AMD EPYC).", "r²SCAN relaxation in our DFT code (144 atoms): 368 s on 16 vCPUs (Intel Xeon).", "r²SCAN single point in our DFT code (144 atoms): 999 s on 60 vCPUs (Intel Xeon)."]}